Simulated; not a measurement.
{"formula": "Er", "space_group": "P6_3/mmc", "property": "surface energy and work function", "of": {"face": "(1 0 -1 0)", "termination": "Er, with Er at 1.03 Å beneath it as cut"}, "method": {"name": "r²SCAN on a slab", "program": "our DFT code", "known_error": "In our r²SCAN tests on four faces of Fe and Ni, work functions were 0.25 to 1.0 eV too low, and Fe's mean surface energy matched measurement; other magnets' are untested."}, "notes": ["The slab was started in the crystal's magnetic order, and no other was tried at the face.", "The surface stress is rough: in our test on one face of a metal, it went from 0.8 to 1.9 N/m with the mesh and the thickness.", "The moments are sizes, for each element's outermost atoms, however deep those lie. Each is within a sphere whose radius is about 0.4 of its atom's shortest bond, so a change in that bond at the face changes the value by that alone.", "The cut breaks 29.7 Er–Er (3.51 to 3.55 Å) bonds per nm², for the two new faces together.", "The slab is bare and stoichiometric. A learned potential (PET-OMat) chose its cut and starting positions, from which r²SCAN relaxed it. A reconstruction may have been missed, and no other thickness was tried.", "The remaining notes are on the crystal's structure and ground state.", "Er is calculated as trivalent, with its 4f electrons held in the core, so their moment and levels are left out. Its PAW file is pslibrary's, regenerated with an added f projector that was set by agreement with VASP.", "r²SCAN can give a metal moments that are too large, or that the real one lacks, and can choose the wrong order."], "values": {"surface_energy_J_per_m2": 1.16, "work_function_eV": 3.36, "tensile_surface_stress_averaged_over_directions_N_per_m": 0.7, "outer_atoms_move_out_from_slab_middle_A": {"Er": -0.09}, "moment_within_spheres_of_topmost_atoms_μB": {"Er": 0.23}, "their_moment_within_spheres_in_the_crystal_μB": {"Er": 0.34}}, "measured": ["Measured on Er (A3 (hcp), P63/mmc): work function 3.12 eV (thermionic).", "Measured on Er (P63/mmc): work function 3.2 eV."], "structure": {"cell": {"a": 3.553, "c": 5.693}, "sites": [["Er", "2c", "1/3", "2/3", 0.25]], "relaxed_in": "r²SCAN", "starting_structure": "a measured one from the Crystallography Open Database", "slab": {"atoms": 10, "thickness_A": 15.4, "surface_cell": {"a": 3.55, "b": 5.69, "gamma": 90.0}}}, "ground_state": {"method": "r²SCAN", "program": "our DFT code", "energy_above_hull_meV_per_atom": 0, "magnetic_order_without_4f_moments": "ferromagnetic"}, "run_times": {"this_property": ["The learned potential PET-OMat, first guess at the structure, which DFT may not use (2 atoms): 6 s on 4 vCPUs (AMD EPYC).", "The learned potential PET-OMat, screening and relaxations of candidate slabs, 3 runs (at most 96 atoms): from 13 s (1 face) to 56 s (12 faces) on 16 vCPUs, summing to 97 s.", "Our DFT code, r²SCAN relaxation in a fixed cell, 3 runs (spin-polarised, cell with vacuum): from 16 s (6 atoms, 121 k-points, 3 steps) to 1.7 min (12 atoms, 66 k-points, 4 steps) on 16 vCPUs (AMD EPYC), summing to 2.9 min.", "Our DFT code, r²SCAN single point, 4 runs (spin-polarised): from 21 s (2 atoms, 3,072 k-points) to 2.3 min (2 atoms, 3,456 k-points) on 4 vCPUs (AMD EPYC), summing to 5.6 min.", "Our DFT code, r²SCAN single point, 2 runs (spin-polarised, cell with vacuum): 1.7 min (10 atoms, 160 k-points) and 3.5 min (12 atoms, 144 k-points) on 16 vCPUs (AMD EPYC).", "Together these used 3.0 vCPU-hours.", "These runs were for 3 cuts of its faces together."]}}